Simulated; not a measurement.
{"formula": "RhSiTe", "space_group": "P2_1/c", "property": "band gap", "method": {"name": "HSE06, without phonons or spin–orbit coupling, but for the values that name the coupling", "program": "dft"}, "notes": ["HSE06's band edges were sought on its k-mesh, at points where the ground state's bands lie at or near their edges, and where its own levels pointed to a narrower gap. So a place that symmetry doesn't fix is usually taken from those bands, and is only rough.", "The change that spin–orbit coupling makes to the gap is from HSE06 made self-consistent with it.", "Coordinates of k are in the reciprocal axes of the conventional cell."], "structure": {"cell": {"a": 6.38, "b": 6.286, "c": 6.354, "beta": 114.82}, "sites": [["Rh", "4e", 0.2111, 0.0149, 0.2091], ["Si", "4e", 0.142, 0.1475, 0.8341], ["Te", "4e", 0.3395, 0.6193, 0.147]], "relaxed_in": "r²SCAN", "starting_structure": "a calculated one from the Alexandria database"}, "values": {"band_gap_eV": 0.98, "gap_type": "indirect", "valence_top_at": "near k = (0.14, 0.01, 0.35)", "conduction_bottom_at": "zone-boundary point k = (0.5, 0.5, −0.5)", "least_direct_gap_eV": 1.21, "least_direct_gap_at": "zone-boundary point k = (0.5, 0.5, −0.5)", "band_gap_with_spin_orbit_eV": 0.95, "least_direct_gap_with_spin_orbit_eV": 1.19}, "ground_state": {"method": "r²SCAN", "program": "dft", "energy_above_hull_meV_per_atom": 18, "band_gap_eV": 0.67, "band_gap_with_spin_orbit_eV": 0.64, "magnetic_order": "none"}, "notes_on_the_results": {"notes": ["The remaining notes are on the crystal's structure and ground state.", "Another structure of this formula, one built by analogy in space group Pbca, lies 8 meV per atom below the crystal."], "on_the_method": {"known_error": "In our tests on 13 compounds of Ru, Rh or Os without moments, to which it gave under 2.3 eV, HSE06's gap was always wider than the measured one, by 0.35 eV on average."}}, "run_times": {"this_property": ["HSE06 single point with band energies, 2 runs (12 atoms): 20 s (20 k-points, bands at 2 k-points) and 51 s (72 k-points, bands at 11 k-points) on 16 vCPUs (AMD EPYC).", "HSE06 single point (12 atoms, 72 k-points): 75 s on 16 vCPUs (AMD EPYC).", "HSE06+SOC single point with band energies (12 atoms, 20 k-points, bands at 2 k-points): 2.4 min on 16 vCPUs (AMD EPYC).", "Together these used 78 vCPU-minutes."]}}